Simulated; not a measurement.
{"formula": "CsZn3F9", "space_group": "P6/mmm", "property": "band gap", "method": {"name": "HSE06, without phonons or spin–orbit coupling", "program": "dft", "known_error": "In our tests HSE06 closed several narrow gaps, of up to 0.3 eV, and an optical one of 0.75 eV. A zero can also be false where the real crystal has a lower symmetry."}, "notes": ["The calculation keeps the crystal's symmetry, so it could miss a gap that needs orbitals or charges to order, or atoms to pair."], "caution": "The crystal's structure or ground state is in some doubt; see the notes after the results.", "values": {"band_gap_eV": 0.0}, "structure": {"cell": {"a": 7.399, "c": 3.862}, "sites": [["Cs", "1a", 0, 0, 0], ["Zn", "3g", 0.5, 0, 0.5], ["F", "3f", 0.5, 0, 0], ["F", "6m", 0.2042, 0.4084, 0.5]], "relaxed_in": "r²SCAN", "starting_structure": "a calculated one from the Alexandria database"}, "ground_state": {"method": "r²SCAN", "program": "dft", "energy_above_hull_meV_per_atom": 21, "band_gap_eV": 0.0, "magnetic_order": "none"}, "notes_on_the_results": {"notes": ["The remaining notes are on the crystal's structure and ground state.", "By the formula's charges, its anions' p bands have holes, which r²SCAN tends to spread too far. A real crystal would probably trap those, on single anions or between two, and so have a gap."]}, "run_times": {"this_property": ["HSE06 single point with band energies (13 atoms, 112 k-points, bands at 7 k-points): 31 s on 16 vCPUs (AMD EPYC)."]}}